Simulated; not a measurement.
{"formula": "Rb3AuGe4", "space_group": "Pmmn", "property": "point defect", "of": {"defect": "P on Ge's site", "site": ["Ge", "4f", 0.5543, 0.25, 0.5576]}, "method": {"name": "DD-RSH-CAM supercell at one k-point, with the atoms held where r²SCAN left them after a search in PBEsol, and corrected for its size", "program": "VASP 6.6.1, with our DFT code for the band gap and the permittivities, and pydefect 0.10.1 for the correction", "known_error": "Seventeen donors' levels were 0.19 eV from measured ones on average, but the six deeper than 0.1 eV were 0.4 off and the worst 1.7."}, "notes": ["Charges from +1 to −1 were calculated, in a supercell of 64 atoms whose images lie 13.9 Å apart. There, at one mean-value k-point, away from Γ, VASP relaxed eleven defect structures with PBEsol, and then, with r²SCAN, the best at each charge that the defect held. A relaxation stops, often at its first step in the second functional, once it is predicted to gain under 4 meV more in the first or 8 meV in the second, and that gain is counted. One that runs out of steps may have up to 50 meV left. The size correction (after Kumagai and Oba) uses a static permittivity of 9.1 to 16.0 by axis. Of two sites it is on the one that is lowest at a charge of +1, by 0.03 eV in PBEsol. Its other charges were started only there, and on another site its levels may differ.", "Only the nearest neighbours are listed, so longer bonds may be left out.", "A shallow level's depth isn't the hybrid's own, since the model takes its mass and permittivity from the study in r²SCAN.", "The remaining notes are on the crystal's structure and ground state.", "In an intermetallic compound, boride, carbide or silicide of a transition metal, the gap in r²SCAN can be too wide as well as too narrow."], "caution": "Some of these results are doubtful; see the notes after them.", "values": {"host_band_gap_eV": 1.52, "stable_charges": [1, 0], "further_charges_may_be_stable": true, "transition_levels": [{"charges": "+1/0", "above_valence_band_eV": 1.46, "below_conduction_band_eV": 0.06, "kind": "shallow donor"}]}, "structure": {"origin_choice": 2, "cell": {"a": 6.943, "b": 12.505, "c": 6.136}, "sites": [["Rb", "2a", 0.25, 0.25, 0.0705], ["Rb", "4e", 0.25, 0.0149, 0.6661], ["Au", "2b", 0.25, 0.75, 0.8096], ["Ge", "4e", 0.25, 0.6404, 0.1724], ["Ge", "4f", 0.5543, 0.25, 0.5576]], "relaxed_in": "r²SCAN", "starting_structure": "a measured one from the Crystallography Open Database"}, "ground_state": {"method": "r²SCAN", "program": "our DFT code", "energy_above_hull_meV_per_atom": 0, "magnetic_order": "none"}, "notes_on_the_results": {"notes": ["VASP then ran DD-RSH-CAM on three of the defect's structures and on the perfect cell, with the atoms held. Those are the states that were stable in r²SCAN or might become so, and the hybrid hasn't tested any other charge. The valence-band top is the perfect cell's highest level, moved by r²SCAN's step from its k-point to the true top, and the gap of 1.5 eV is DD-RSH-CAM's by our DFT code. These values leave out spin–orbit coupling, which narrows the ground state's gap by 0.09 eV. DD-RSH-CAM's share of exact exchange falls from 100% at short range to 12% at long range, which is the inverse of the crystal's electronic permittivity, and is half way between at 0.4 Å. Where a band edge is made of d levels whose shell isn't full, DD-RSH-CAM's gap can be far too wide: by 1 to 3 eV in the monoxides from MnO to NiO (Liu et al., 2020, J. Phys.: Condens. Matter 32, 015502). In our tests it is 0.7 eV too wide in TiO₂, whose shell is empty, and in LiCoO₂, whose cobalt has no moment, it is 6.5 eV where HSE06 gives 4.2.", "As the Fermi level rises through the gap, the defect's charge goes from +1 to 0. (+1/0) is shallow: no deeper state of its electron was found, and a hydrogen-like model with a calculated band mass of 0.59 free-electron masses binds it by roughly 0.062 eV. No negative state was found to be stable in the gap (but no starting structure put a second electron into the first one's distortion).", "Counting from the valence-band top, the study from r²SCAN's energies, in HSE06's gap of 1.3 eV, has (+1/0) at 1.13 eV. That puts (+1/0) 0.19 eV below HSE06's conduction-band bottom. That study's energy at a charge of 0 isn't plain r²SCAN's, whose self-interaction tends to spread a carrier. The trapped electron's energy is taken from its orbital, as calculated in the same structure without that carrier. Not all of that study's levels are settled.", "At a charge of +1, it has 3 Ge at 2.41 to 2.56 Å and 1 Au at 2.53 Å, where Ge had 3 Ge at 2.54 to 2.72 Å and 1 Au at 2.63 Å.", "At a charge of −1 the extra electrons spread widely from each of the search's usual starting structures that settled in PBEsol, whose conduction band lies too low. So four distorted starting structures were relaxed again at a k-point where that band lies 0.08 eV higher. The lowest structure that kept those electrons localised wasn't the best at that charge back at the usual k-point. A DX centre isn't ruled out.", "These further numbers aren't settled. Another state at a charge of 0 isn't counted, since a carrier has a wide orbital, which in so small a cell gains too much by exchange with itself. If it is counted, then by DD-RSH-CAM's own states, at +1 and 0, (+1/0) lies 0.06 eV inside the conduction band. The energy of so spread an electron depends on the cell. At its one k-point, the perfect crystal's lowest empty level lies 0.46 eV above the conduction-band bottom, and the electron gains up to 0.18 eV by exchange with itself."]}, "run_times": {"this_property": ["Our DFT code, r²SCAN DFPT permittivity and Born charges with their ground state (16 atoms, 48 k-points, 168-point k-mesh for the density and further k-points of its own for the field's response): 2.6 min on 16 vCPUs (AMD EPYC).", "Our DFT code, RPA@r²SCAN dielectric matrix at one q-point with its ground state (16 atoms, 2 k-points, 2,222 empty bands, 100 eV screening cutoff): 2.5 min on 16 vCPUs (AMD EPYC).", "Our DFT code, DD-RSH-CAM single point (16 atoms, 32 k-points): 1.9 min on 32 vCPUs (AMD EPYC).", "Our DFT code, DD-RSH-CAM's screened stand-in single point with band energies (16 atoms, 32 k-points, bands at 5 k-points): 3.8 min on 32 vCPUs (AMD EPYC).", "Our DFT code, r²SCAN single point (16 atoms, 18 k-points): 15 s on 4 vCPUs (AMD EPYC).", "Our DFT code, HSE06 single point with band energies (16 atoms, 32 k-points, bands at 5 k-points): 3.3 min on 32 vCPUs (AMD EPYC).", "Our DFT code, r²SCAN single point with band energies (16 atoms, 75 k-points, bands at 4 k-points): 29 s on 4 vCPUs (AMD EPYC).", "Our DFT code, r²SCAN DFPT Γ-point phonons, permittivity and Born charges with their ground state (16 atoms, 48 k-points, 168-point k-mesh for the density and further k-points of its own for the field's response): 4.0 min on 16 vCPUs (AMD EPYC).", "pydefect, finite-size charge corrections, 21 runs: 2 to 3 s each on 4 vCPUs, summing to 46 s.", "Its runs, timed or not, include those on the perfect crystal, and the semilocal search for the defect's structures."]}}